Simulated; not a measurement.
{"formula": "Tl3BiI4Br2", "space_group": "C2", "property": "effective masses", "method": {"name": "r²SCAN+rVV10 without spin–orbit coupling or phonons, as the bare bands' conductivity masses, averaged over each edge's carriers at 300 K", "program": "The DFT code and BoltzTraP2 26.3.1", "known_error": "Without spin–orbit coupling, masses in compounds of Tl, Pb, Bi, Po or At can be far off, and in our tests on two lead chalcogenides were about four times the measured ones or more."}, "notes": ["A carrier's mass is the harmonic mean over directions.", "The distance to the next band is the least at one k-point, among the states within 0.1 eV of the edge.", "Spin–orbit coupling on its heavy atoms can change the masses markedly.", "Coordinates of k are in the reciprocal axes of the conventional cell.", "The remaining notes are on the crystal's structure and ground state.", "Without spin–orbit coupling, the gap in r²SCAN+rVV10 of a compound of Pb, Bi or Po can be far wider than the real one, as it is in PbTe and Bi₂Te₃.", "With spin–orbit coupling a gap in r²SCAN+rVV10 is usually too narrow, so it needn't be nearer the real one than the gap without."], "structure": {"cell": {"a": 8.068, "b": 14.444, "c": 7.711, "beta": 109.34}, "sites": [["Tl", "2a", 0, 0, 0], ["Tl", "2a", 0, 0.3485, 0], ["Tl", "2b", 0, 0.8522, 0.5], ["Bi", "2a", 0, 0.676, 0], ["I", "4c", 0.233, 0.6741, 0.7502], ["I", "4c", 0.2319, 0.533, 0.2665], ["Br", "4c", 0.224, 0.8181, 0.2269]], "relaxed_in": "r²SCAN+rVV10", "starting_structure": "a calculated one, made by putting other elements into a structure from the Materials Project or the Crystallography Open Database and relaxing it with the learned potential PET-OMat"}, "values": {"electron_mass_mₑ": 0.65, "electron_masses_by_direction_mₑ": {"along b": 0.49, "at 4° from [101]": 0.63, "at 6° from [10−1]": 1.0}, "electron_density_of_states_mass_mₑ": 1.3, "effective_density_of_conduction_states_at_300_K_per_cm3": 3.7e+19, "conduction_bottom_at": "zone-boundary point k = (0, 1, 0)", "distance_to_the_next_conduction_band_eV": 0.17, "hole_mass_mₑ": 0.63, "hole_masses_by_direction_mₑ": {"at 3° from [101]": 0.51, "along b": 0.55, "at 6° from [10−1]": 1.1}, "hole_density_of_states_mass_mₑ": 0.62, "effective_density_of_valence_states_at_300_K_per_cm3": 1.2e+19, "valence_top_at": "zone-boundary point k = (0, 1, 0)", "distance_to_the_next_valence_band_eV": 0.48}, "ground_state": {"method": "r²SCAN+rVV10", "program": "dft", "energy_above_hull_meV_per_atom": 56, "magnetic_order": "none"}, "run_times": {"this_property": ["r²SCAN+rVV10 single point with band energies, 6 runs (10 atoms, 3×3×3 k-mesh): from 8 s (bands at 46 k-points) to 67 s (bands at 320 k-points) on 16 vCPUs, summing to 2.7 min.", "BoltzTraP2, band interpolation and Boltzmann transport (10 atoms, 5 bands, 585 irreducible k-points): 25 s on 4 vCPUs (AMD EPYC).", "Together these used 45 vCPU-minutes."]}}